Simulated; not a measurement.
{"formula": "LaCuTeS", "space_group": "P2_1/c", "property": "point defect", "of": {"defect": "Zr on La's site"}, "method": {"name": "HSE06 supercell at one k-point, with the atoms held where r²SCAN left them after a search in PBEsol, and corrected for its size", "program": "VASP 6.6.1, with our DFT code for the band gap and the permittivities, and pydefect 0.10.1 for the correction", "known_error": "Twenty donors' levels were 0.13 eV from measured ones on average, but the eight deeper than 0.1 eV were 0.3 off and the worst 1.2."}, "notes": ["Charges from +1 to −1 were calculated, in a supercell of 48 atoms whose images lie 10.2 Å apart. There, at one mean-value k-point, away from Γ, VASP relaxed eleven defect structures with PBEsol, and then, with r²SCAN, the best at each charge that the defect held. A relaxation stops, often at its first step in the second functional, once it is predicted to gain under 4 meV more in the first or 8 meV in the second, and that gain is counted. One that runs out of steps may have up to 50 meV left. The size correction (after Kumagai and Oba) uses a static permittivity of 20 to 26 by axis.", "Where Zr has a partly filled d or f shell, its levels are less sure, since its structures and spins come from semilocal functionals, and a hybrid too can misplace such a shell. Much of the conduction-band bottom lies on La, whose 4f levels r²SCAN misplaces, so the defect's levels are less sure than usual.", "Only the nearest neighbours are listed, so longer bonds may be left out.", "The remaining notes are on the crystal's structure and ground state.", "r²SCAN puts Cu's and Ag's filled d levels too high, so such a compound's gap is typically 0.6 to 1.1 eV too narrow, and can close.", "With spin–orbit coupling a gap in r²SCAN is usually too narrow, so it needn't be nearer the real one than the gap without."], "structure": {"cell": {"a": 6.514, "b": 7.792, "c": 7.512, "beta": 94.69}, "sites": [["La", "4e", 0.1428, 0.0292, 0.2765], ["Cu", "4e", 0.4289, 0.6541, 0.4564], ["Te", "4e", 0.3805, 0.1088, 0.7228], ["S", "4e", 0.0948, 0.7277, 0.4999]], "relaxed_in": "r²SCAN", "starting_structure": "a measured one from the Crystallography Open Database"}, "values": {"host_band_gap_eV": 1.07, "stable_charges": [1, 0], "further_charges_may_be_stable": true, "transition_levels": [{"charges": "+1/0", "above_valence_band_eV": 0.84, "below_conduction_band_eV": 0.22}]}, "ground_state": {"method": "r²SCAN", "program": "our DFT code", "energy_above_hull_meV_per_atom": 0, "magnetic_order": "none"}, "notes_on_the_results": {"notes": ["VASP then ran HSE06 on four of the defect's structures and on the perfect cell, with the atoms held. Those are the states that were stable in r²SCAN or might become so, with any other spin that lay lowest in PBEsol but that neither of the two could hold, and the hybrid hasn't tested any other charge. The valence-band top is the perfect cell's highest level, moved by r²SCAN's step from its k-point to the true top, and the gap of 1.1 eV is HSE06's by our DFT code. These values leave out spin–orbit coupling, which narrows the ground state's gap by 0.14 eV.", "As the Fermi level rises through the gap, the defect's charge goes from +1 to 0. (+1/0) lies 0.84 eV above the valence-band top and 0.22 eV below the conduction-band bottom. No negative state was found to be stable in the gap (but no starting structure put a second electron into the first one's distortion).", "Counting from the valence-band top, the study from r²SCAN's energies, in the same gap, has (+1/0) at 0.89 eV. That study's energy at a charge of 0 isn't plain r²SCAN's, whose self-interaction tends to spread a carrier. The trapped electron's energy is taken from its orbital, as calculated in the same structure without that carrier. Not all of that study's levels are settled.", "At a charge of +1, it has 4 S at 2.52 to 3.10 Å, 3 Te at 3.04 to 3.59 Å and 1 Cu at 3.25 Å, where La had 4 S at 2.88 to 3.04 Å, 4 Te at 3.26 to 3.63 Å and 1 Cu at 3.47 Å (of which 1 Te is now 3.83 Å away). At a charge of 0, with one unpaired electron and 82% of the atoms' spin on one Zr, it has 4 S at 2.61 to 2.98 Å, 4 Te at 3.17 to 3.76 Å and 1 Cu at 3.36 Å, where La had 4 S at 2.88 to 3.04 Å, 4 Te at 3.26 to 3.63 Å and 1 Cu at 3.47 Å."]}, "run_times": {"this_property": ["Our DFT code, r²SCAN single point (16 atoms, 24 k-points): 17 s on 4 vCPUs (AMD EPYC).", "Our DFT code, HSE06 single point, 2 runs (16 atoms, 48 k-points): 2.9 min each on 32 vCPUs (AMD EPYC).", "Our DFT code, r²SCAN single point with band energies (16 atoms, 54 k-points, bands at 4 k-points): 23 s on 4 vCPUs (AMD EPYC).", "Our DFT code, r²SCAN DFPT Γ-point phonons, permittivity and Born charges with their ground state (16 atoms, 112 k-points, further k-points of its own for the field's response): 10 min on 16 vCPUs (AMD EPYC).", "pydefect, finite-size charge corrections, 19 runs: 2 to 4 s each on 4 vCPUs, summing to 48 s.", "Its runs, timed or not, include those on the perfect crystal, and the semilocal search for the defect's structures."]}}